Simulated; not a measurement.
{"formula": "Mg3HgSe4", "space_group": "P-43m", "property": "surface energy and band edges", "of": {"face": "(1 0 0)", "terminations": ["Mg (out of MgHg), with 2 Se at 1.54 Å beneath it as cut", "Hg (out of MgHg), with 2 Se at 1.54 Å beneath it as cut"]}, "method": {"name": "r²SCAN+rVV10 on a slab, with HSE06 for the band edges that are marked so", "program": "dft", "known_error": "In our tests on ten faces, ionisation energies were on average 0.4 eV off in HSE06 and 0.8 in r²SCAN, and up to 1.1 and 1.7 too low (MgO), and seven faces' affinities 0.3 and 0.4 eV off on average, and up to 0.9 and 1.2; the surface energy is untested."}, "notes": ["The cut shares one plane's atoms unevenly between the two sides, and a face that ends in a whole plane can have very different values.", "The cut breaks 5.6 Hg–Se (2.67 Å) and 5.6 Mg–Se (2.56 Å) bonds per nm², for the two new faces together.", "The slab's two sides differ, so its energy and stress are their means, and any pair of numbers is in the order of the terminations.", "The slab is bare and stoichiometric. A learned potential (PET-OMat) chose its cut and starting positions, from which r²SCAN+rVV10 relaxed it, with its middle held. A reconstruction may have been missed.", "The remaining notes are on the crystal's structure and ground state.", "The gap in r²SCAN+rVV10 is typically 20 to 30% too narrow, by our tests.", "With spin–orbit coupling a gap in r²SCAN+rVV10 is usually too narrow, so it needn't be nearer the real one than the gap without."], "caution": "Some of these results are doubtful; see the notes after them.", "values": {"mean_surface_energy_J_per_m2": 0.61, "ionisation_energy_eV": [5.86, 6.27], "electron_affinity_eV": [4.02, 4.43], "ionisation_energy_hse06_eV": [6.15, 6.53], "electron_affinity_hse06_eV": [3.82, 4.2], "mean_tensile_surface_stress_averaged_over_directions_N_per_m": -0.2, "outer_atoms_move_out_from_slab_middle_A": [{"Mg": -1.31}, {"Hg": -1.27}]}, "structure": {"cell": {"a": 5.979}, "sites": [["Mg", "3c", 0, 0.5, 0.5], ["Hg", "1a", 0, 0, 0], ["Se", "4e", 0.2575, 0.2575, 0.2575]], "relaxed_in": "r²SCAN+rVV10", "starting_structure": "a calculated one, made by putting other elements into a structure from the Materials Project or the Crystallography Open Database and relaxing it with the learned potential PET-OMat", "slab": {"atoms": 32, "thickness_A": 23.9, "surface_cell": {"a": 5.98, "b": 5.98, "gamma": 90.0}}}, "ground_state": {"method": "r²SCAN+rVV10", "program": "dft", "energy_above_hull_meV_per_atom": 31, "magnetic_order": "none"}, "notes_on_the_results": {"notes": ["Relaxing moves Mg atoms by up to 1.3 Å, so the values are of a face that has rearranged, and may no longer end as it was cut.", "The values leave out spin–orbit coupling, which takes the crystal's gap from 1.84 to 1.72 eV, and can move both band edges."]}, "run_times": {"this_property": ["The learned potential PET-OMat, first guess at the structure, which DFT may not use (8 atoms): 14 s on 4 vCPUs (AMD EPYC).", "The learned potential PET-OMat, screening and relaxations of candidate slabs, 3 runs (at most 128 atoms): from 76 s (1 face) to 4.5 min (9 faces) on 16 vCPUs (AMD EPYC), summing to 7.5 min.", "r²SCAN+rVV10 single point, 9 runs (cell with vacuum): from 16 s (32 atoms, 3 k-points) to 49 s (48 atoms, 8 k-points) on 16 vCPUs (AMD EPYC), summing to 4.1 min.", "r²SCAN+rVV10 single point, 3 runs (24 atoms, cell with vacuum): from 25 s (9 k-points) to 35 s (16 k-points) on 4 vCPUs (AMD EPYC), summing to 89 s.", "r²SCAN+rVV10 single point, 3 runs (8 atoms): from 6 s to 17 s (both of those: 72 k-points) on 4 vCPUs, summing to 37 s.", "r²SCAN+rVV10 relaxation in a fixed cell, 6 runs (cell with vacuum): from 11 s (24 atoms, 9 k-points, 5 steps) to 69 s (48 atoms, 6 k-points, 6 steps) on 16 vCPUs (AMD EPYC), summing to 3.3 min.", "r²SCAN+rVV10 single point with band energies, 3 runs (cell with vacuum): from 39 s (32 atoms, 16 k-points, bands at 24 k-points) to 1.7 min (48 atoms, 8 k-points, bands at 22 k-points) on 16 vCPUs (AMD EPYC), summing to 3.4 min.", "r²SCAN+rVV10 single point with band energies, 2 runs (8 atoms, bands at 1 k-point): 7 s (32 k-points) and 8 s (54 k-points) on 4 vCPUs (AMD EPYC).", "HSE06 single point, 4 runs: from 12 s (8 atoms, 54 k-points) to 89 s (32 atoms, 3 k-points, cell with vacuum) on 16 vCPUs (AMD EPYC), summing to 3.6 min.", "Together these used 6.0 vCPU-hours.", "These runs were for 3 cuts of its faces together."]}}